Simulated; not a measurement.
{"property": "core-level binding energies and their shifts (XPS)", "surface": "TiN(111), with a full layer of NH in the places of the next N", "species": "What this step leaves on the surface.", "step": "First ligand exchange, on TiN(111), with a full layer of NH in the places of the next N: ZnEt₂ binds at N–H and loses Et as C₂H₆", "equation": "N–H* + ZnEt₂ → N–ZnEt* + C₂H₆", "notation": "A star marks what is bound to the surface. Et is ethyl.", "molecules": ["ZnEt₂, diethylzinc (DEZ)", "C₂H₆, ethane"], "structure_from": "r²SCAN+rVV10 in our DFT code relaxed it, after a search with a learned potential. In that functional the step's energy is -1.53 eV, where a negative one is downhill. That doesn't show that the step occurs, and the product may have lower forms.", "series": ["Core levels after a step on several surfaces: ZnEt₂ binds at X–H and loses Et as C₂H₆, changing the surface"], "slab": "The slab was cut from the bulk crystal, with 7 atomic layers, of which 4 are Ti. The lowest 3 are held at the bulk's places. A held layer of O covers its back. Here its cell has 48 Ti, 48 N, 12 O, 16 H, Zn and 2 C in all, on 0.93 nm², which makes 1.08 of the added species per nm². The full, ordered layer is an idealised ending.", "definition": "A binding energy is the energy that takes one electron out of that atom's core shell, with the other electrons relaxed and the nuclei held, as in the main line of an X-ray photoelectron spectrum (XPS). It counts from the Fermi level. For a shift from a gas, the clean face's work function is added. A shift is this line less the other, so that a positive one is a higher binding energy. Its initial-state part is the change in the depth of the shell's Kohn–Sham level without a hole, and its final-state part is the rest, which is negative where the hole is better screened. Satellites, multiplets and vibrations are left out.", "method": "Plane-wave PAW DFT in VASP 6.6.1, in r²SCAN, RPBE and PBEsol, all on that one structure, with a cutoff of 450 eV, real-space projectors, Gaussian smearing of 0.15 eV, a shifted 3×3 mesh, and the Coulomb kernel cut off across the vacuum. The PAW files are Ti_sv, N_GW, O, H, Zn and C. Each energy is the difference of two self-consistent total energies, with and without the hole (ΔSCF). The hole is spherical and has no spin, and the rest of the core is frozen. The runs have no spin. The electron goes to the Fermi level. Our own classical correction, for a charge and its mirror image with the calculated dipole, takes out the repulsion of the hole's periodic images. Charges are Bader's, from critic2, and count the hole's own. They're only a rough guide to a shift, since a hole makes its atom's basin swell, and the border between two atoms of one element moves easily. So a species' gain of Bader electrons overstates what the hole draws from the slab, most of all where its atom is bonded to the surface. A bond here is a distance within about 0.4 Å of the sum of two covalent radii.", "scale": "The calculation gives only differences, so each functional is made to match one measured line of each element, which no shift depends on: Zn 2p3/2 at 1021.8 eV from the Fermi level in zinc (as given by the X-Ray Data Booklet); C 1s at 290.84 eV in CH4 gas (as given by Wang and Chong, 2025); N 1s at 405.52 eV in NH3 gas (as given by Jana and Herbert, 2023); Ti 2p3/2 at 453.8 eV from the Fermi level in titanium (as given by the X-Ray Data Booklet).", "known_errors": "Our lab check was on faces of metals, clean and with atoms or small molecules. r²SCAN missed 19 measured shifts of the substrate's own top atoms by 0.07 eV on average, or 20% of their mean size (RPBE by 0.06 eV and PBEsol by 0.06 eV), and by 0.1 at most, and had the right sign in 15 of the 15 of 0.2 eV or more. It missed 34 binding energies by 0.20 eV on average, or 0.05% (RPBE by 0.26 eV and PBEsol by 0.27 eV), and by 0.7 at most. In a change of those from one species or surface to another it missed by 0.29 eV, or 23% of the changes' mean size. That met our own marks. It had no case like this one, with such a species on this sort of substrate, so these values' errors may be larger. The scale of Zn and Ti is set in a metallic crystal, and carries over to other materials less well. On such scales r²SCAN's binding energies of gases were off from measurements by -0.1 to +0.1 eV for Sn, -1.2 to -0.3 eV for Ti, -1.1 to -0.3 eV for Cr, +0.3 to +0.4 eV for Fe and +0.2 to +0.9 eV for Co (at most 0.3%), and no other element was tested. A distance between such a line and another element's has that error too, and shifts between like compounds should be surer. On the molecules by which we chose the PAW files, r²SCAN's shifts differed on average from those of all-electron PySCF, whose whole core relaxes, by 0.14 eV for Zn (6%; 3 molecules; 0.29 eV in the final-state part alone), 0.05 eV for C (1%; 10 molecules; 0.03 eV in the final-state part alone), 0.04 eV for N (1%; 8 molecules; 0.02 eV in the final-state part alone) and 0.09 eV for Ti (3%; 3 molecules; 0.10 eV in the final-state part alone). In tests on Al, Cu or Ru, a line moved by 0.02 eV on average and 0.07 at most with the holes twice as far apart, at the same coverage (6 holes, in PBEsol); by 0.01 eV on average and 0.02 at most with a finer k-mesh (6 holes, in PBEsol); by 0.04 eV on average and 0.14 at most with a cutoff of 600 eV and exact projectors (6 holes, in r²SCAN). At the top of a tall species the holes' distance moved one by 0.11 eV. No thicker slab of a metal was tested. No shift of a surface species from a free molecule was checked against measurements, and such a one also has the error of the face's vacuum level. The lines are for this coverage, and include the field of the species in the other cells. In three PBEsol tests outside metals, a quarter of the coverage moved a line by 0.14 to 0.37 eV, or 14 to 27% of the species' change to the vacuum level. A line also depends on its structure: bonds 0.02 Å shorter moved one molecule's Hf 4f by 0.22 eV.", "substrate": {"about": "Its own lines are of a hole in a supercell of 128 atoms of the bulk crystal, at the slab's calculated lattice. The scales' crystals have lattices of their own, so even a pure metal's line can differ a little from the one that sets its scale.", "binding_energy_eV": {"Ti 2p3/2": {"r²SCAN": 454.73, "RPBE": 454.75, "PBEsol": 454.76}, "N 1s": {"r²SCAN": 397.22, "RPBE": 397.22, "PBEsol": 397.43}}, "clean_face's_work_function_eV": {"r²SCAN": 2.43, "RPBE": 2.39, "PBEsol": 2.54}, "work_function_with_the_species_in_r²SCAN_eV": 3.1}, "lines": [{"line": "Zn 2p3/2", "atom": "Zn1", "which_is": "Zn in C2H5Zn, bonded to C, and to 3 N of the surface", "atoms_like_it_with_itself": 1, "bond_lengths_ang": {"C": [1.95], "surface N": [1.93, 2.25, 2.27]}, "height_over_the_clean_face's_outermost_heavy_atom_ang": 1.3, "doubt": "With a hole in every cell the work function is under 2 eV, so the species probably draws too many electrons. In one such test, putting the holes twice as far apart cut those by 30%, and the line by 0.11 eV.", "binding_energy_eV": {"r²SCAN": 1021.82, "RPBE": 1021.7, "PBEsol": 1021.69}, "shifts": [{"from": "free ZnEt2's Zn bonded to 2 C", "eV": {"r²SCAN": -4.16, "RPBE": -4.19, "PBEsol": -4.13}, "initial-state_part_in_r²SCAN_eV": -1.84, "final-state_part_in_r²SCAN_eV": -2.32}], "in_r²SCAN": {"bader_charge_without_and_with_the_hole_e": [0.96, 1.5], "species'_gain_of_bader_electrons_with_the_hole": 0.41, "correction_for_the_hole's_images_already_included_eV": -0.05}}, {"line": "C 1s", "atom": "C2", "which_is": "C in C2H5Zn, bonded to 2 H, C and Zn", "atoms_like_it_with_itself": 1, "bond_lengths_ang": {"H": [1.09, 1.1], "C": [1.53], "Zn": [1.95]}, "height_over_the_clean_face's_outermost_heavy_atom_ang": 3.2, "doubt": "With a hole in every cell the work function is under 2 eV, so the species probably draws too many electrons. In one such test, putting the holes twice as far apart cut those by 30%, and the line by 0.11 eV.", "binding_energy_eV": {"r²SCAN": 284.73, "RPBE": 284.65, "PBEsol": 284.75}, "shifts": [{"from": "free ZnEt2's C bonded to 2 H, C and Zn", "eV": {"r²SCAN": -2.3, "RPBE": -2.4, "PBEsol": -2.33}, "initial-state_part_in_r²SCAN_eV": -0.87, "final-state_part_in_r²SCAN_eV": -1.43}], "in_r²SCAN": {"bader_charge_without_and_with_the_hole_e": [-0.3, -1.12], "species'_gain_of_bader_electrons_with_the_hole": 0.48, "correction_for_the_hole's_images_already_included_eV": -0.12}}, {"line": "C 1s", "atom": "C3", "which_is": "C in C2H5Zn, bonded to 3 H and C", "atoms_like_it_with_itself": 1, "bond_lengths_ang": {"H": [1.1, 1.1, 1.1], "C": [1.53]}, "height_over_the_clean_face's_outermost_heavy_atom_ang": 3.4, "doubt": "With a hole in every cell the work function is under 2 eV, so the species probably draws too many electrons. In one such test, putting the holes twice as far apart cut those by 30%, and the line by 0.11 eV.", "binding_energy_eV": {"r²SCAN": 285.87, "RPBE": 285.73, "PBEsol": 285.75}, "shifts": [{"from": "free ZnEt2's C bonded to 3 H and C", "eV": {"r²SCAN": -2.06, "RPBE": -2.22, "PBEsol": -2.11}, "initial-state_part_in_r²SCAN_eV": -0.64, "final-state_part_in_r²SCAN_eV": -1.42}], "in_r²SCAN": {"bader_charge_without_and_with_the_hole_e": [0.03, -1.15], "species'_gain_of_bader_electrons_with_the_hole": 0.51, "correction_for_the_hole's_images_already_included_eV": -0.08}}, {"line": "N 1s", "atom": "N4", "which_is": "surface N bonded to H and 3 Ti, and to Zn of the species", "atoms_like_it_with_itself": 2, "bond_lengths_ang": {"H": [1.02], "Ti": [2.06, 2.06, 2.11], "species Zn": [2.25]}, "height_over_the_clean_face's_outermost_heavy_atom_ang": 0.1, "binding_energy_eV": {"r²SCAN": 396.88, "RPBE": 396.83, "PBEsol": 397.0}, "shifts": [{"from": "the substrate's own line", "eV": {"r²SCAN": -0.34, "RPBE": -0.39, "PBEsol": -0.44}, "initial-state_part_in_r²SCAN_eV": -0.82, "final-state_part_in_r²SCAN_eV": 0.48}], "in_r²SCAN": {"bader_charge_without_and_with_the_hole_e": [-1.53, -1.39], "correction_for_the_hole's_images_already_included_eV": -0.01}}, {"line": "N 1s", "atom": "N5", "which_is": "surface N bonded to 3 Ti, and to Zn of the species", "atoms_like_it_with_itself": 1, "bond_lengths_ang": {"Ti": [1.91, 2.0, 2.01], "species Zn": [1.93]}, "height_over_the_clean_face's_outermost_heavy_atom_ang": 0.0, "binding_energy_eV": {"r²SCAN": 396.04, "RPBE": 396.05, "PBEsol": 396.27}, "shifts": [{"from": "the substrate's own line", "eV": {"r²SCAN": -1.18, "RPBE": -1.17, "PBEsol": -1.17}, "initial-state_part_in_r²SCAN_eV": -1.16, "final-state_part_in_r²SCAN_eV": -0.02}], "in_r²SCAN": {"bader_charge_without_and_with_the_hole_e": [-1.49, -1.31], "correction_for_the_hole's_images_already_included_eV": 0.0}}], "agreement_of_the_functionals": {"shifts_whose_sign_they_agree_on": 5, "shifts_whose_sign_they_disagree_on": 0, "their_mean_span": "0.09 eV, or 4% of the shifts' mean size"}, "clean_face's_top_atoms'_binding_energies_in_r²SCAN_eV": ["N bonded to H and 3 Ti, 0.0 Å deep: 396.56", "N bonded to 6 Ti, 2.3 Å deep: 397.12"], "structure": {"about": "In Å, with z along the outward normal. The atoms with lines are numbered, and the rest of the species and the slab's nearest atoms follow.", "cell_ang": [[10.347, 0.0, 0.0], [-5.174, 8.961, 0.0], [0.0, 0.0, 24.0]], "atoms": ["Zn1 0.00 0.00 0.00", "C2 -0.19 0.52 1.87", "C3 0.12 2.00 2.12", "N4 0.68 1.74 -1.25", "N5 0.68 -1.22 -1.33", "H -0.50 2.65 1.50", "H -0.03 2.29 3.16", "H 1.17 2.23 1.87", "H 0.45 -0.11 2.50", "H -1.22 0.30 2.20", "H 0.83 2.21 -0.36", "Ti 1.51 -2.66 -2.28", "Ti -1.03 -1.23 -2.36", "Ti 1.56 0.26 -2.37", "Ti -1.05 1.78 -2.37", "Ti 1.56 3.27 -2.42", "N -1.88 0.27 -1.24", "H -1.92 3.27 -0.28", "H -2.35 0.36 -0.34", "N -0.18 -2.71 -3.61", "N 2.41 -1.22 -3.61", "N -0.19 0.28 -3.60", "N 2.40 1.76 -3.62", "N -0.19 3.26 -3.61", "N 0.68 -4.21 -1.30", "N 3.28 -2.71 -1.30", "N 3.28 0.28 -1.30", "N 3.26 3.26 -1.31", "N -1.92 -2.72 -1.30", "N -1.91 3.26 -1.29", "N 0.68 4.74 -1.30", "H 0.69 4.76 -0.29", "H 3.27 0.29 -0.29", "H 3.26 3.28 -0.29"]}, "run_times": ["the ground state of a slab in VASP, in PBEsol and then RPBE and then r²SCAN (127 atoms): 2,810 s on 16 vCPUs (Intel Xeon).", "a core hole of a slab in VASP, in PBEsol and then RPBE and then r²SCAN, 5 runs (127 atoms): 2,311 to 3,768 s each on 16 vCPUs (AMD EPYC, Intel Xeon)."]}